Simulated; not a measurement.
{"formula": "Ba2Ag5Ge3", "space_group": "P-4m2", "property": "electric field gradients and quadrupole couplings", "method": {"name": "r²SCAN", "program": "dft", "known_error": "In our tests on 74 crystals, 83 quadrupole couplings of various elements lay typically 10% from the measured ones, and within 25% four times in five, though small ones can be far off."}, "notes": ["The gradients are for atoms at rest. Vzz is the tensor's principal value of largest size. A coupling is the size of eQVzz/h, for the isotope's tabulated quadrupole moment Q (Stone, IAEA, INDC(NDS)-0833, 2021). A site's number counts its element's sites in the structure's order."], "structure": {"cell": {"a": 4.742, "c": 10.673}, "sites": [["Ba", "2g", 0, 0.5, 0.2582], ["Ag", "1a", 0, 0, 0], ["Ag", "1b", 0.5, 0.5, 0], ["Ag", "1c", 0.5, 0.5, 0.5], ["Ag", "2g", 0, 0.5, 0.8657], ["Ge", "1d", 0, 0, 0.5], ["Ge", "2g", 0, 0.5, 0.6223]], "relaxed_in": "r²SCAN", "starting_structure": "a calculated one from the Alexandria database"}, "values": {"sites": {"Ba": {"Vzz_1e21_V_per_m2": -1.55, "asymmetry": 0.79, "Vzz_axis": "at right angles to c", "isotope": "137Ba", "quadrupole_coupling_size_MHz": 8.84, "highest_NQR_line_MHz": 4.86}, "Ag1": {"Vzz_1e21_V_per_m2": 8.57, "asymmetry": 0.0}, "Ag2": {"Vzz_1e21_V_per_m2": 8.35, "asymmetry": 0.0}, "Ag3": {"Vzz_1e21_V_per_m2": -0.98, "asymmetry": 0.0}, "Ag4": {"Vzz_1e21_V_per_m2": -8.81, "asymmetry": 0.24}, "Ge1": {"Vzz_1e21_V_per_m2": -11.3, "asymmetry": 0.0, "isotope": "73Ge", "quadrupole_coupling_size_MHz": 53.6, "highest_NQR_line_MHz": 8.93}, "Ge2": {"Vzz_1e21_V_per_m2": 10.2, "asymmetry": 0.55, "isotope": "73Ge", "quadrupole_coupling_size_MHz": 48.2, "highest_NQR_line_MHz": 7.84}}}, "ground_state": {"method": "r²SCAN", "program": "dft", "energy_above_hull_meV_per_atom": 126, "magnetic_order": "none"}, "notes_on_the_results": {"notes": ["At Ag1, Ag2, Ag3, Ag4, Ge1 and Ge2, a coarser mesh of k-points may change the gradient by up to a quarter, or by 0.04 × 10²¹ V/m² where it is small."]}, "run_times": {"this_property": ["r²SCAN single point with electric field gradients (10 atoms, 1,620 k-points): 19 s on 16 vCPUs (AMD EPYC).", "r²SCAN single point with electric field gradients (10 atoms, 768 k-points): 90 s on 4 vCPUs (Intel Xeon).", "Together these used 11 vCPU-minutes."]}}